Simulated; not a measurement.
{"series": "A free film of monoclinic (P2₁/c) ZrO2 with (-111) faces, 6 layers of cations thick, in a 2×1 cell, at its crystal's own lattice, bare, doped with 1 × (a dopant's neutral group) in the cell", "what_changes": "the dopant", "about": "These values are gathered from the members' own records, and the series may have further members that aren't given here. A pair of members is compared in the methods that have both. The methods disagree on it if two put it in opposite orders, each by more than any stated margin, and it's otherwise too close to tell if one is within that margin. Signs are counted likewise. A percentage is null where the mean size is within the margin. Agreement between methods doesn't show that they're right.", "quantities": [{"quantity": "the segregation energy from the middle to the top layer, in eV for each atom of the first-named dopant", "methods_and_checks": ["Single points, in VASP unless another code is named, on r²SCAN+rVV10 structures that the learned potential PET-MAD searched, at 0 K with static nuclei. One-shot HSE06 is HSE06's energy and levels on r²SCAN+rVV10's orbitals, without self-consistency. Each member is in the lowest form that was found to keep its phase and its dopants' depth, and their sites in those needn't be alike. r²SCAN+rVV10's segregation energies, against 4 estimated from annealed surfaces (Y in ZrO2 and Al2O3, Ca in MgO and Mg in Al2O3): 143% off on average (our mark is 50%), and 3 are too large in size; 4 of 4 have the right sign. This missed our marks. Their trends across dopants, and the solution energies, are unchecked. A search with twice the effort, from another seed, found a lower form, by over 0.05 eV a cell, in 3 of 35 of the dopants' depths that keep their phase. The largest gain was 1.05 eV a cell, or 70% of their mean solution energy."], "members": [{"member": "2 Al for Zr and 1 O vacancy", "r²SCAN+rVV10": -1.002, "r²SCAN": -0.882, "PBEsol": -0.848, "LDA": -0.948, "one-shot HSE06": -0.788}, {"member": "2 La for Zr and 1 O vacancy", "r²SCAN+rVV10": -1.705, "r²SCAN": -1.682, "PBEsol": -1.601, "LDA": -1.668, "one-shot HSE06": -1.696}, {"member": "2 Y for Zr and 1 O vacancy", "note": "Its record lists doubts. With the dopants in the second layer, the O vacancy has ended at or partly at the top face, so the values there include its own segregation.", "r²SCAN+rVV10": -1.127, "r²SCAN": -1.064, "PBEsol": -1.028, "LDA": -1.104, "one-shot HSE06": -1.044}, {"member": "1 Si for Zr", "r²SCAN+rVV10": -1.342, "r²SCAN": -1.305, "PBEsol": -1.306, "LDA": -1.364, "one-shot HSE06": -1.428}], "agreement": {"margin": 0.03, "all methods": {"on_each_member's_sign": {"agree": 4, "disagree": 0}, "on_each_pair's_order": {"agree": 6, "disagree": 0}}, "r²SCAN against r²SCAN+rVV10": {"on_each_member's_sign": {"agree": 4, "disagree": 0}, "on_each_pair's_order": {"agree": 6, "disagree": 0}, "mean_difference": 0.0608, "mean_absolute_difference_as_percent_of_the_mean_size": 4.7, "mean_absolute_difference_in_changes_between_members_as_percent_of_their_mean_size": 13.6}, "PBEsol against r²SCAN+rVV10": {"on_each_member's_sign": {"agree": 4, "disagree": 0}, "on_each_pair's_order": {"agree": 6, "disagree": 0}, "mean_difference": 0.0983, "mean_absolute_difference_as_percent_of_the_mean_size": 7.6, "mean_absolute_difference_in_changes_between_members_as_percent_of_their_mean_size": 15.4}, "LDA against r²SCAN+rVV10": {"on_each_member's_sign": {"agree": 4, "disagree": 0}, "on_each_pair's_order": {"agree": 6, "disagree": 0}, "mean_difference": 0.023, "mean_absolute_difference_as_percent_of_the_mean_size": 2.6, "mean_absolute_difference_in_changes_between_members_as_percent_of_their_mean_size": 10.4}, "one-shot HSE06 against r²SCAN+rVV10": {"on_each_member's_sign": {"agree": 4, "disagree": 0}, "on_each_pair's_order": {"agree": 6, "disagree": 0}, "mean_difference": 0.055, "mean_absolute_difference_as_percent_of_the_mean_size": 7.6, "mean_absolute_difference_in_changes_between_members_as_percent_of_their_mean_size": 41.9}}}, {"quantity": "the segregation energy from the middle to the second layer, in eV for each atom of the first-named dopant", "methods_and_checks": ["Single points, in VASP unless another code is named, on r²SCAN+rVV10 structures that the learned potential PET-MAD searched, at 0 K with static nuclei. One-shot HSE06 is HSE06's energy and levels on r²SCAN+rVV10's orbitals, without self-consistency. Each member is in the lowest form that was found to keep its phase and its dopants' depth, and their sites in those needn't be alike. r²SCAN+rVV10's segregation energies, against 4 estimated from annealed surfaces (Y in ZrO2 and Al2O3, Ca in MgO and Mg in Al2O3): 143% off on average (our mark is 50%), and 3 are too large in size; 4 of 4 have the right sign. This missed our marks. Their trends across dopants, and the solution energies, are unchecked. A search with twice the effort, from another seed, found a lower form, by over 0.05 eV a cell, in 3 of 35 of the dopants' depths that keep their phase. The largest gain was 1.05 eV a cell, or 70% of their mean solution energy."], "members": [{"member": "2 Al for Zr and 1 O vacancy", "r²SCAN+rVV10": -0.203, "r²SCAN": -0.171, "PBEsol": -0.239, "LDA": -0.304, "one-shot HSE06": -0.195}, {"member": "2 La for Zr and 1 O vacancy", "r²SCAN+rVV10": -0.157, "r²SCAN": -0.168, "PBEsol": -0.213, "LDA": -0.257, "one-shot HSE06": -0.215}, {"member": "2 Y for Zr and 1 O vacancy", "note": "Its record lists doubts. With the dopants in the second layer, the O vacancy has ended at or partly at the top face, so the values there include its own segregation.", "r²SCAN+rVV10": -0.344, "r²SCAN": -0.298, "PBEsol": -0.284, "LDA": -0.34, "one-shot HSE06": -0.288}, {"member": "1 Si for Zr", "r²SCAN+rVV10": -0.127, "r²SCAN": -0.103, "PBEsol": -0.163, "LDA": -0.216, "one-shot HSE06": -0.146}], "agreement": {"margin": 0.03, "all methods": {"on_each_member's_sign": {"agree": 4, "disagree": 0}, "on_each_pair's_order": {"agree": 4, "disagree": 0, "too_close_to_tell": 2}}, "r²SCAN against r²SCAN+rVV10": {"on_each_member's_sign": {"agree": 4, "disagree": 0}, "on_each_pair's_order": {"agree": 4, "disagree": 0, "too_close_to_tell": 2}, "mean_difference": 0.0227, "mean_absolute_difference_as_percent_of_the_mean_size": 13.6, "mean_absolute_difference_in_changes_between_members_as_percent_of_their_mean_size": 25.7}, "PBEsol against r²SCAN+rVV10": {"on_each_member's_sign": {"agree": 4, "disagree": 0}, "on_each_pair's_order": {"agree": 4, "disagree": 0, "too_close_to_tell": 2}, "mean_difference": -0.017, "mean_absolute_difference_as_percent_of_the_mean_size": 22.6, "mean_absolute_difference_in_changes_between_members_as_percent_of_their_mean_size": 49.9}, "LDA against r²SCAN+rVV10": {"on_each_member's_sign": {"agree": 4, "disagree": 0}, "on_each_pair's_order": {"agree": 5, "disagree": 0, "too_close_to_tell": 1}, "mean_difference": -0.0715, "mean_absolute_difference_as_percent_of_the_mean_size": 35.4, "mean_absolute_difference_in_changes_between_members_as_percent_of_their_mean_size": 46.8}, "one-shot HSE06 against r²SCAN+rVV10": {"on_each_member's_sign": {"agree": 4, "disagree": 0}, "on_each_pair's_order": {"agree": 4, "disagree": 0, "too_close_to_tell": 2}, "mean_difference": -0.00325, "mean_absolute_difference_as_percent_of_the_mean_size": 17.0, "mean_absolute_difference_in_changes_between_members_as_percent_of_their_mean_size": 52.9}}}, {"quantity": "the segregation energy from the second to the top layer, in eV for each atom of the first-named dopant", "methods_and_checks": ["Single points, in VASP unless another code is named, on r²SCAN+rVV10 structures that the learned potential PET-MAD searched, at 0 K with static nuclei. One-shot HSE06 is HSE06's energy and levels on r²SCAN+rVV10's orbitals, without self-consistency. Each member is in the lowest form that was found to keep its phase and its dopants' depth, and their sites in those needn't be alike. r²SCAN+rVV10's segregation energies, against 4 estimated from annealed surfaces (Y in ZrO2 and Al2O3, Ca in MgO and Mg in Al2O3): 143% off on average (our mark is 50%), and 3 are too large in size; 4 of 4 have the right sign. This missed our marks. Their trends across dopants, and the solution energies, are unchecked. A search with twice the effort, from another seed, found a lower form, by over 0.05 eV a cell, in 3 of 35 of the dopants' depths that keep their phase. The largest gain was 1.05 eV a cell, or 70% of their mean solution energy."], "members": [{"member": "2 Al for Zr and 1 O vacancy", "r²SCAN+rVV10": -0.799, "r²SCAN": -0.711, "PBEsol": -0.609, "LDA": -0.644, "one-shot HSE06": -0.593}, {"member": "2 La for Zr and 1 O vacancy", "r²SCAN+rVV10": -1.549, "r²SCAN": -1.514, "PBEsol": -1.388, "LDA": -1.411, "one-shot HSE06": -1.48}, {"member": "2 Y for Zr and 1 O vacancy", "note": "Its record lists doubts. With the dopants in the second layer, the O vacancy has ended at or partly at the top face, so the values there include its own segregation.", "r²SCAN+rVV10": -0.782, "r²SCAN": -0.766, "PBEsol": -0.744, "LDA": -0.764, "one-shot HSE06": -0.757}, {"member": "1 Si for Zr", "r²SCAN+rVV10": -1.215, "r²SCAN": -1.202, "PBEsol": -1.142, "LDA": -1.148, "one-shot HSE06": -1.282}], "agreement": {"margin": 0.03, "all methods": {"on_each_member's_sign": {"agree": 4, "disagree": 0}, "on_each_pair's_order": {"agree": 5, "disagree": 0, "too_close_to_tell": 1}}, "r²SCAN against r²SCAN+rVV10": {"on_each_member's_sign": {"agree": 4, "disagree": 0}, "on_each_pair's_order": {"agree": 5, "disagree": 0, "too_close_to_tell": 1}, "mean_difference": 0.038, "mean_absolute_difference_as_percent_of_the_mean_size": 3.5, "mean_absolute_difference_in_changes_between_members_as_percent_of_their_mean_size": 9.0}, "PBEsol against r²SCAN+rVV10": {"on_each_member's_sign": {"agree": 4, "disagree": 0}, "on_each_pair's_order": {"agree": 5, "disagree": 0, "too_close_to_tell": 1}, "mean_difference": 0.116, "mean_absolute_difference_as_percent_of_the_mean_size": 10.6, "mean_absolute_difference_in_changes_between_members_as_percent_of_their_mean_size": 20.0}, "LDA against r²SCAN+rVV10": {"on_each_member's_sign": {"agree": 4, "disagree": 0}, "on_each_pair's_order": {"agree": 5, "disagree": 0, "too_close_to_tell": 1}, "mean_difference": 0.0945, "mean_absolute_difference_as_percent_of_the_mean_size": 8.7, "mean_absolute_difference_in_changes_between_members_as_percent_of_their_mean_size": 17.7}, "one-shot HSE06 against r²SCAN+rVV10": {"on_each_member's_sign": {"agree": 4, "disagree": 0}, "on_each_pair's_order": {"agree": 5, "disagree": 0, "too_close_to_tell": 1}, "mean_difference": 0.0583, "mean_absolute_difference_as_percent_of_the_mean_size": 8.4, "mean_absolute_difference_in_changes_between_members_as_percent_of_their_mean_size": 31.8}}}, {"quantity": "the solution energy in the middle, against the dopants' and the host's own compounds, in eV for each atom of the first-named dopant", "methods_and_checks": ["Single points, in VASP unless another code is named, on r²SCAN+rVV10 structures that the learned potential PET-MAD searched, at 0 K with static nuclei. One-shot HSE06 is HSE06's energy and levels on r²SCAN+rVV10's orbitals, without self-consistency. Each member is in the lowest form that was found to keep its phase and its dopants' depth, and their sites in those needn't be alike. r²SCAN+rVV10's segregation energies, against 4 estimated from annealed surfaces (Y in ZrO2 and Al2O3, Ca in MgO and Mg in Al2O3): 143% off on average (our mark is 50%), and 3 are too large in size; 4 of 4 have the right sign. This missed our marks. Their trends across dopants, and the solution energies, are unchecked. A search with twice the effort, from another seed, found a lower form, by over 0.05 eV a cell, in 3 of 35 of the dopants' depths that keep their phase. The largest gain was 1.05 eV a cell, or 70% of their mean solution energy."], "members": [{"member": "2 Al for Zr and 1 O vacancy", "r²SCAN+rVV10": 1.689, "r²SCAN": 1.579, "PBEsol": 1.554, "LDA": 1.773, "one-shot HSE06": 1.55}, {"member": "2 La for Zr and 1 O vacancy", "r²SCAN+rVV10": 1.037, "r²SCAN": 1.032, "PBEsol": 0.895, "LDA": 0.849, "one-shot HSE06": 0.959}, {"member": "2 Y for Zr and 1 O vacancy", "note": "Its record lists doubts. With the dopants in the second layer, the O vacancy has ended at or partly at the top face, so the values there include its own segregation.", "r²SCAN+rVV10": 0.752, "r²SCAN": 0.725, "PBEsol": 0.662, "LDA": 0.66, "one-shot HSE06": 0.666}, {"member": "1 Si for Zr", "r²SCAN+rVV10": 2.203, "r²SCAN": 2.222, "PBEsol": 2.088, "LDA": 2.08, "one-shot HSE06": 2.278}], "agreement": {"margin": 0.03, "all methods": {"on_each_member's_sign": {"agree": 4, "disagree": 0}, "on_each_pair's_order": {"agree": 6, "disagree": 0}}, "r²SCAN against r²SCAN+rVV10": {"on_each_member's_sign": {"agree": 4, "disagree": 0}, "on_each_pair's_order": {"agree": 6, "disagree": 0}, "mean_difference": -0.0307, "mean_absolute_difference_as_percent_of_the_mean_size": 2.8, "mean_absolute_difference_in_changes_between_members_as_percent_of_their_mean_size": 8.2}, "PBEsol against r²SCAN+rVV10": {"on_each_member's_sign": {"agree": 4, "disagree": 0}, "on_each_pair's_order": {"agree": 6, "disagree": 0}, "mean_difference": -0.12, "mean_absolute_difference_as_percent_of_the_mean_size": 8.5, "mean_absolute_difference_in_changes_between_members_as_percent_of_their_mean_size": 3.5}, "LDA against r²SCAN+rVV10": {"on_each_member's_sign": {"agree": 4, "disagree": 0}, "on_each_pair's_order": {"agree": 6, "disagree": 0}, "mean_difference": -0.0797, "mean_absolute_difference_as_percent_of_the_mean_size": 8.6, "mean_absolute_difference_in_changes_between_members_as_percent_of_their_mean_size": 16.9}, "one-shot HSE06 against r²SCAN+rVV10": {"on_each_member's_sign": {"agree": 4, "disagree": 0}, "on_each_pair's_order": {"agree": 6, "disagree": 0}, "mean_difference": -0.057, "mean_absolute_difference_as_percent_of_the_mean_size": 6.7, "mean_absolute_difference_in_changes_between_members_as_percent_of_their_mean_size": 13.0}}}, {"quantity": "the solution energy in the top layer, against the dopants' and the host's own compounds, in eV for each atom of the first-named dopant", "methods_and_checks": ["Single points, in VASP unless another code is named, on r²SCAN+rVV10 structures that the learned potential PET-MAD searched, at 0 K with static nuclei. One-shot HSE06 is HSE06's energy and levels on r²SCAN+rVV10's orbitals, without self-consistency. Each member is in the lowest form that was found to keep its phase and its dopants' depth, and their sites in those needn't be alike. r²SCAN+rVV10's segregation energies, against 4 estimated from annealed surfaces (Y in ZrO2 and Al2O3, Ca in MgO and Mg in Al2O3): 143% off on average (our mark is 50%), and 3 are too large in size; 4 of 4 have the right sign. This missed our marks. Their trends across dopants, and the solution energies, are unchecked. A search with twice the effort, from another seed, found a lower form, by over 0.05 eV a cell, in 3 of 35 of the dopants' depths that keep their phase. The largest gain was 1.05 eV a cell, or 70% of their mean solution energy."], "members": [{"member": "2 Al for Zr and 1 O vacancy", "r²SCAN+rVV10": 0.687, "r²SCAN": 0.697, "PBEsol": 0.706, "LDA": 0.825, "one-shot HSE06": 0.762}, {"member": "2 La for Zr and 1 O vacancy", "r²SCAN+rVV10": -0.668, "r²SCAN": -0.651, "PBEsol": -0.706, "LDA": -0.819, "one-shot HSE06": -0.736}, {"member": "2 Y for Zr and 1 O vacancy", "note": "Its record lists doubts. With the dopants in the second layer, the O vacancy has ended at or partly at the top face, so the values there include its own segregation.", "r²SCAN+rVV10": -0.375, "r²SCAN": -0.34, "PBEsol": -0.367, "LDA": -0.444, "one-shot HSE06": -0.378}, {"member": "1 Si for Zr", "r²SCAN+rVV10": 0.861, "r²SCAN": 0.917, "PBEsol": 0.782, "LDA": 0.716, "one-shot HSE06": 0.85}], "agreement": {"margin": 0.03, "all methods": {"on_each_member's_sign": {"agree": 4, "disagree": 0}, "on_each_pair's_order": {"agree": 5, "disagree": 1}}, "r²SCAN against r²SCAN+rVV10": {"on_each_member's_sign": {"agree": 4, "disagree": 0}, "on_each_pair's_order": {"agree": 6, "disagree": 0}, "mean_difference": 0.0295, "mean_absolute_difference_as_percent_of_the_mean_size": 4.6, "mean_absolute_difference_in_changes_between_members_as_percent_of_their_mean_size": 2.8}, "PBEsol against r²SCAN+rVV10": {"on_each_member's_sign": {"agree": 4, "disagree": 0}, "on_each_pair's_order": {"agree": 6, "disagree": 0}, "mean_difference": -0.0225, "mean_absolute_difference_as_percent_of_the_mean_size": 5.6, "mean_absolute_difference_in_changes_between_members_as_percent_of_their_mean_size": 6.0}, "LDA against r²SCAN+rVV10": {"on_each_member's_sign": {"agree": 4, "disagree": 0}, "on_each_pair's_order": {"agree": 5, "disagree": 1}, "mean_difference": -0.0568, "mean_absolute_difference_as_percent_of_the_mean_size": 19.4, "mean_absolute_difference_in_changes_between_members_as_percent_of_their_mean_size": 16.7}, "one-shot HSE06 against r²SCAN+rVV10": {"on_each_member's_sign": {"agree": 4, "disagree": 0}, "on_each_pair's_order": {"agree": 6, "disagree": 0}, "mean_difference": -0.00175, "mean_absolute_difference_as_percent_of_the_mean_size": 6.1, "mean_absolute_difference_in_changes_between_members_as_percent_of_their_mean_size": 7.7}}}, {"quantity": "the change in the top's vacuum level over the bottom's, with the dopants in the top layer, in eV", "methods_and_checks": ["Single points, in VASP unless another code is named, on r²SCAN+rVV10 structures that the learned potential PET-MAD searched, at 0 K with static nuclei. One-shot HSE06 is HSE06's energy and levels on r²SCAN+rVV10's orbitals, without self-consistency. Each member is in the lowest form that was found to keep its phase and its dopants' depth, and their sites in those needn't be alike. It hasn't been checked against measurements. A search with twice the effort, from another seed, found a lower form, by over 0.05 eV a cell, in 3 of 35 of the dopants' depths that keep their phase. The largest gain was 1.05 eV a cell, or 70% of their mean solution energy. A doped film often has several nearly tied forms, and which is lowest can change the vacuum's step by 1 eV, or as much as its whole size."], "members": [{"member": "2 Al for Zr and 1 O vacancy", "r²SCAN+rVV10": -0.39, "r²SCAN": -0.39, "PBEsol": -0.36, "LDA": -0.36}, {"member": "2 La for Zr and 1 O vacancy", "r²SCAN+rVV10": -0.75, "r²SCAN": -0.75, "PBEsol": -0.73, "LDA": -0.73}, {"member": "2 Y for Zr and 1 O vacancy", "note": "Its record lists doubts. With the dopants in the second layer, the O vacancy has ended at or partly at the top face, so the values there include its own segregation.", "r²SCAN+rVV10": -0.49, "r²SCAN": -0.49, "PBEsol": -0.47, "LDA": -0.47}, {"member": "1 Si for Zr", "r²SCAN+rVV10": 0.39, "r²SCAN": 0.4, "PBEsol": 0.37, "LDA": 0.37}], "agreement": {"margin": 0.05, "all methods": {"on_each_member's_sign": {"agree": 4, "disagree": 0}, "on_each_pair's_order": {"agree": 6, "disagree": 0}}, "r²SCAN against r²SCAN+rVV10": {"on_each_member's_sign": {"agree": 4, "disagree": 0}, "on_each_pair's_order": {"agree": 6, "disagree": 0}, "mean_difference": 0.0025, "mean_absolute_difference_as_percent_of_the_mean_size": 0.5, "mean_absolute_difference_in_changes_between_members_as_percent_of_their_mean_size": 0.9}, "PBEsol against r²SCAN+rVV10": {"on_each_member's_sign": {"agree": 4, "disagree": 0}, "on_each_pair's_order": {"agree": 6, "disagree": 0}, "mean_difference": 0.0125, "mean_absolute_difference_as_percent_of_the_mean_size": 4.5, "mean_absolute_difference_in_changes_between_members_as_percent_of_their_mean_size": 4.3}, "LDA against r²SCAN+rVV10": {"on_each_member's_sign": {"agree": 4, "disagree": 0}, "on_each_pair's_order": {"agree": 6, "disagree": 0}, "mean_difference": 0.0125, "mean_absolute_difference_as_percent_of_the_mean_size": 4.5, "mean_absolute_difference_in_changes_between_members_as_percent_of_their_mean_size": 4.3}}}]}